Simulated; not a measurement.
{"formula": "Dy2Fe17N3", "space_group": "R-3m", "property": "magnetic ground state among collinear orders", "method": {"name": "r²SCAN", "program": "our DFT code", "known_error": "On metals of V to Ni other than oxides and halides in our tests, it told rightly whether a magnet has a net moment or is an antiferromagnet in 82 of 96, made strong magnets' net moments 14% too large on average, and gave moments to 13 of 22 that have no magnetic order. Its competing phases and elements may have used any of our builds. Put on one zero, their energies agreed within 0.13 meV per atom in nine of ten, but about one magnetic run in fifty ended in another state."}, "notes": ["The moments are spins alone, and a site's is that within a sphere whose radius is about 0.4 of its atom's shortest bond.", "A label such as Fe1 counts that element's sites, in the structure's order.", "The polarisation is averaged over about 0.1 eV.", "Moments that are too large can reverse the polarisation's sign, as they do in iron.", "Dy is calculated as trivalent, with its 4f electrons held in the core, so their moment and levels are left out. Its PAW file is pslibrary's, regenerated with an added f projector that was set by agreement with VASP.", "In our tests r²SCAN made most magnetic metals' net moments too large, a few by over half. A weak moment can be several times too large, and even a large one may not be real.", "r²SCAN puts the magnetic metals Cr, Fe and Co too low in energy beside many of their compounds, so this crystal's energy above the hull may be too high."], "caution": "Some of these results are doubtful; see the notes after them.", "values": {"magnetic_order_without_4f_moments": "ferromagnetic", "kind_of_order_is_decided_in_this_method": true, "net_moment_without_4f_moments_μB_per_formula_unit": 44.29, "magnetisation_without_4f_moments_T": 1.89, "site_moments_without_4f_moments_μB": {"Dy": -0.12, "Fe1": 3.01, "Fe2": 2.85, "Fe3": 2.52, "Fe4": 2.62, "N": 0.04}, "spin_polarisation_at_fermi_level_percent_without_4f_moments": 11, "list_of_orders": [{"order": "parallel spins", "energy_meV_per_magnetic_atom": 0}, {"order": "spins opposed in none of the Fe1–Fe1 pairs at 2.42 Å, none of the Fe2–Fe3 pairs at 2.46 Å, none of the Fe2–Fe4 pairs at 2.48 Å, all of the Fe1–Fe2 pairs at 2.66 Å, none of the Fe3–Fe3 pairs at 3.77 Å and none of the Fe4–Fe4 pairs at 3.86 Å", "energy_meV_per_magnetic_atom": 163}, {"order": "spins opposed in all of the Fe1–Fe1 pairs at 2.42 Å, half of the Fe2–Fe3 pairs at 2.46 Å, none of the Fe2–Fe4 pairs at 2.48 Å, none of the Fe1–Fe2 pairs at 2.66 Å, all of the Fe3–Fe3 pairs at 3.77 Å and all of the Fe4–Fe4 pairs at 3.86 Å", "energy_meV_per_magnetic_atom": 209}]}, "structure": {"cell": {"a": 8.673, "c": 12.59}, "sites": [["Dy", "6c", 0, 0, 0.3405], ["Fe", "6c", 0, 0, 0.096], ["Fe", "9d", 0.5, 0, 0.5], ["Fe", "18f", 0.2828, 0, 0], ["Fe", "18h", 0.1627, 0.8373, 0.18], ["N", "9e", 0.5, 0, 0]], "relaxed_in": "r²SCAN", "starting_structure": "a calculated one from the Materials Project"}, "ground_state": {"method": "r²SCAN", "program": "our DFT code", "energy_above_hull_meV_per_atom": 114}, "notes_on_the_results": {"notes": ["By their coarse meshes of k-points, the list's energies can be several meV off.", "The pairs that N bridges at over 140° are Fe–N–Fe at 3.77 Å (180°) and 3.86 Å (180°).", "This is the lowest state found from 16 collinear starts. The list's distances and energies, per Fe, are from rougher runs with fewer k-points, on the structure relaxed from parallel spins. With the two compared states relaxed and with the full k-points, the best other state lies 158 meV per Fe higher. The list leaves out further states, from +250 up."]}}